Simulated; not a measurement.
{"formula": "TbAgPb", "space_group": "P6_3mc", "property": "plasma frequency and Fermi velocity", "method": {"name": "r²SCAN", "program": "Our DFT code and BoltzTraP2 26.3.1", "known_error": "In our tests on 28 metals, its plasma frequencies missed the measured ones by 13% in the median and were mostly too high, most of all in the magnets Fe and FeSn, at 1.7 and 2.6 times the measured."}, "notes": ["BoltzTraP2 interpolated the bands from 280 irreducible k-points. The sums over the Fermi surface are at 300 K, without spin–orbit coupling. The plasma frequency is Drude's, unscreened. All electrons are taken to have one mean free path λ, which isn't calculated. Correlations that make electrons heavier are left out.", "The remaining notes are on the crystal's structure and ground state.", "Tb is calculated as trivalent, with its 4f electrons held in the core, so their moment and levels are left out. Its PAW file is pslibrary's, regenerated with an added f projector that was set by agreement with VASP.", "The ground state's values with spin–orbit coupling are our DFT code's without it, plus the changes that VASP finds in r²SCAN, since our DFT code can't add it with our PAW files that hold 4f electrons in the core."], "caution": "The crystal's structure or ground state is in some doubt; see the notes after the results.", "structure": {"cell": {"a": 4.776, "c": 7.532}, "sites": [["Tb", "2a", 0, 0, 0], ["Ag", "2b", "1/3", "2/3", 0.1817], ["Pb", "2b", "1/3", "2/3", 0.7809]], "relaxed_in": "r²SCAN", "starting_structure": "a calculated one from the Materials Project"}, "values": {"plasma_frequency_eV": 1.88, "rms_fermi_velocity_1e5_m_per_s": 5.2, "resistivity_times_mean_free_path_1e-16_ohm_m2": 80.8, "lowest_plasma_frequency_eV": 1.32, "highest_plasma_frequency_eV": 2.11, "resistivity_times_mean_free_path_along_best_axis_1e-16_ohm_m2": 67.2, "resistivity_times_mean_free_path_along_worst_axis_1e-16_ohm_m2": 136}, "ground_state": {"method": "r²SCAN", "program": "our DFT code", "energy_above_hull_meV_per_atom": 0, "magnetic_order_without_4f_moments": "none"}, "notes_on_the_results": {"notes": ["The plasma frequency is 2.11 eV in the ab plane and 1.32 along c, with a root mean square of 1.88. On their own k-mesh, these sums have 0.12 states per eV and atom at the Fermi level.", "The resistivity times λ is 67.2 × 10⁻¹⁶ Ω m² in the ab plane and 136 along c, with a harmonic mean of 80.8.", "The remaining notes are on the crystal's structure and ground state.", "Learned potentials relaxed some other structures of this formula and put them higher, and DFT didn't calculate them, so one may still be lower."]}, "run_times": {"this_property": ["Our DFT code, r²SCAN single point with band energies, 2 runs (6 atoms, 384 k-points): 17 s (bands at 56 k-points) and 21 s (bands at 120 k-points) on 4 vCPUs (AMD EPYC).", "Our DFT code, r²SCAN single point with band energies, 3 runs (6 atoms, 384 k-points): from 12 s to 15 s (both of those: bands at 320 k-points) on 16 vCPUs (AMD EPYC), summing to 41 s.", "BoltzTraP2, band interpolation and Boltzmann transport, 3 runs (6 atoms, 4 bands): from 4 s (56 irreducible k-points) to 5 s (280 irreducible k-points) on 4 vCPUs (AMD EPYC), summing to 13 s.", "Together these used 14 vCPU-minutes."]}}